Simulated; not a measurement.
{"formula": "K2BaCr2O8", "space_group": "R-3m", "property": "Seebeck coefficient against doping and temperature", "of": {"carriers": "holes"}, "method": {"name": "Boltzmann equation at a constant relaxation time, on HSE06's bands with spin–orbit coupling, as our own script fitted them to its levels and r²SCAN's", "program": "The DFT code and BoltzTraP2 26.3.1", "known_error": "In our only tests with gaps over 1 eV in r²SCAN, on three oxides and TiCoSb, whose gaps reach 2.2 eV, it fell short of all 14 measured coefficients, typically by a third."}, "notes": ["BoltzTraP2 interpolated the bands from 55 k-points that symmetry leaves distinct, and misses further points near the edges by about 2 meV.", "Each mass is that of one parabolic band with as many holes and the same conductivity or Seebeck coefficient.", "While one sign of carrier conducts, the coefficient depends on how the relaxation time changes with energy, and not on its length. The second set of values has scattering in proportion to the density of states, which in doped crystals missed measurements by more, nearly always falling short, and sometimes had the wrong sign.", "Doping only moves the Fermi level in the static crystal's bands, which is crude at 10²¹ per cm³. Phonon drag and polarons are left out, and whether the crystal can be so doped or so heated isn't calculated.", "The remaining notes are on the crystal's structure and ground state.", "In a chromate or an alkali metal's vanadate, the gap in r²SCAN can be too wide, as four were by 15 to 23% in our tests."], "caution": "Some of these results are doubtful; see the notes after them.", "values": {"net_doping_per_cm3": [1e+18, 1e+19, 1e+20, 1e+21], "seebeck_coefficient_microvolt_per_K": {"300 K": [664, 466, 269, 101], "600 K": [766, 567, 370, 187], "900 K": [831, 632, 435, 243]}, "seebeck_coefficient_with_scattering_by_density_of_states_microvolt_per_K": {"300 K": [628, 429, 232, 38], "600 K": [700, 502, 304, 110], "900 K": [759, 561, 363, 167]}, "seebeck_coefficient_by_axis_microvolt_per_K": {"a": {"300 K": [663, 465, 268, 97], "600 K": [759, 560, 363, 178], "900 K": [822, 624, 426, 234]}, "c": {"300 K": [745, 549, 370, 291], "600 K": [926, 727, 529, 328], "900 K": [933, 735, 536, 334]}}, "conductivity_over_relaxation_time_1e18_per_ohm_m_s": {"300 K": [0.0086, 0.085, 0.84, 6.9], "600 K": [0.0055, 0.055, 0.54, 4.6], "900 K": [0.0035, 0.035, 0.35, 3.2]}, "conductivity_over_relaxation_time_by_axis_1e18_per_ohm_m_s": {"a": {"300 K": [0.013, 0.13, 1.2, 10], "600 K": [0.0079, 0.079, 0.78, 6.5], "900 K": [0.0049, 0.048, 0.48, 4.3]}, "c": {"300 K": [0.00031, 0.0031, 0.03, 0.44], "600 K": [0.00069, 0.0069, 0.07, 0.81], "900 K": [0.00082, 0.0082, 0.082, 0.85]}}, "fermi_level_below_the_valence_band_top_eV": {"300 K": [-0.14, -0.08, -0.02, 0.07], "600 K": [-0.35, -0.23, -0.11, 0.02], "900 K": [-0.59, -0.41, -0.24, -0.05]}, "conductivity_mass_in_electron_masses": {"300 K": [3.3, 3.3, 3.4, 4.1], "600 K": [5.1, 5.1, 5.2, 6.1], "900 K": [8.0, 8.0, 8.1, 8.9]}, "seebeck_mass_in_electron_masses": {"300 K": [3.7, 3.7, 3.7, 3.6], "600 K": [4.1, 4.1, 4.1, 4.3], "900 K": [4.5, 4.5, 4.6, 4.6]}, "highest_power_factor_over_relaxation_time_1e10_W_per_m_K2_s": {"300 K": 7.8, "600 K": 16, "900 K": 19}, "doping_at_that_power_factor_per_cm3": {"300 K": 4e+20, "600 K": 1e+21, "900 K": 1e+21}, "seebeck_coefficient_at_that_power_factor_microvolt_per_K": {"300 K": 163, "600 K": 187, "900 K": 243}, "gap_of_these_bands_eV": 4.39}, "structure": {"cell": {"a": 5.698, "c": 21.536}, "sites": [["K", "6c", 0, 0, 0.2011], ["Ba", "3a", 0, 0, 0], ["Cr", "6c", 0, 0, 0.4062], ["O", "6c", 0, 0, 0.33], ["O", "18h", 0.157, 0.843, 0.5688]], "relaxed_in": "r²SCAN", "starting_structure": "a calculated one from the Materials Cloud three-dimensional crystals database, as copied in the data set Massive Atomic Diversity"}, "ground_state": {"method": "r²SCAN", "program": "dft", "energy_above_hull_meV_per_atom": 0, "magnetic_order": "none"}, "notes_on_the_results": {"notes": ["The bands are r²SCAN's, corrected by a fit to HSE06's own levels at 35 k-points. Near the edges the fit misses a point that is left out of it by about 1 meV, on average.", "The bands have a gap of 4.39 eV, against a gap of 3.25 eV in r²SCAN with spin–orbit coupling.", "Within 0.3 eV of their top, the valence bands have maxima at Γ (one valley), at the zone-boundary point k = (0, 0, 1.5) (one valley, 0.10 eV lower), at the zone-boundary point k = (0, 0, 1.5) (one valley, 0.16 eV lower) and at the zone-boundary point k = (0, 0, 1.5) (one valley, 0.18 eV lower). Here k is in the reciprocal axes of the conventional cell. Valleys with a barrier of under 15 meV between them count as one.", "The values without an axis are for grains of all orientations side by side. It can conduct under 5% as well along c as it does at best, so the coefficient there is of little use.", "The highest power factor is sought among the dopings of 10¹⁷ to 10²¹ per cm³ that give the coefficient the carriers' own sign, and leave the Fermi level within 0.5 eV of the gap. At 600 and 900 K it is still rising at one of those limits."]}, "run_times": {"this_property": ["r²SCAN+SOC single point with band energies, 4 runs (13 atoms, 4×4×4 k-mesh): from 8 s (bands at 5 k-points) to 22 s (bands at 57 k-points) on 16 vCPUs (AMD EPYC), summing to 50 s.", "Gaussian-process model of a hybrid's correction to the bands, 3 runs: 1 s each on 4 vCPUs (Intel Xeon), summing to 3 s.", "HSE06+SOC single point with band energies, 2 runs (13 atoms, 25 k-points, light settings): 92 s (bands at 12 k-points) and 2.0 min (bands at 18 k-points) on 16 vCPUs (AMD EPYC).", "BoltzTraP2, band interpolation and Boltzmann transport (13 atoms, 11 bands, 55 irreducible k-points): 5 s on 4 vCPUs (Intel Xeon).", "BoltzTraP2, band interpolation and search for valleys (13 atoms, 11 bands, 55 irreducible k-points): 3 s on 4 vCPUs (Intel Xeon).", "Together these used 71 vCPU-minutes."]}}